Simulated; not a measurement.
{"formula": "MgB4", "space_group": "Pnma", "property": "band gap under pressure", "method": {"name": "r²SCAN, from cells of slightly less and more volume with the shape and atoms relaxed, at 0 K", "program": "dft", "known_error": "In our tests of r²SCAN on nine mostly stiff crystals without moments, the gap's dE/d ln V was on average 1.0 eV from the measured one and its dE/dP 7 meV per GPa, though a soft crystal's error per GPa can be many times that."}, "caution": "Some of these results are doubtful; see the notes after them.", "structure": {"cell": {"a": 5.483, "b": 4.38, "c": 7.398}, "sites": [["Mg", "4c", 0.043, 0.25, 0.1386], ["B", "4c", 0.0521, 0.25, 0.6478], ["B", "4c", 0.2214, 0.25, 0.8477], ["B", "8d", 0.1328, 0.0581, 0.4372]], "relaxed_in": "r²SCAN", "starting_structure": "a measured one from the Crystallography Open Database"}, "values": {"gap_slope_with_pressure_meV_per_GPa": 3.3, "gap_slope_with_log_volume_eV": -0.53, "least_direct_gap_slope_with_log_volume_eV": -2.53, "hydrostatic_bulk_modulus_GPa": 162}, "ground_state": {"method": "r²SCAN", "program": "dft", "energy_above_hull_meV_per_atom": 0, "band_gap_eV": 0.45, "magnetic_order": "none"}, "notes_on_the_results": {"notes": ["With 2% less and more volume (steps of 0.02 in ln V), and the shape and atoms relaxed, the pressure changes by +3.35 and −3.13 GPa, which is a bulk modulus of 162 GPa. Each 1% of volume changes a by 0.49%, b by 0.29% and c by 0.22%.", "The r²SCAN gap changes by +9 meV when squeezed and by −12 meV when stretched, so dE/d ln V is −0.53 eV and dE/dP is 3.3 meV per GPa.", "The least direct gap changes by +49 meV when squeezed and by −52 meV when stretched, so its dE/d ln V is −2.53 eV and its dE/dP is 15.6 meV per GPa.", "A slope of under 1 eV in the volume is within the method's error, so even its sign is unsure.", "The remaining notes are on the crystal's structure and ground state.", "In r²SCAN, a gap as narrow as this crystal's is often half the real one, or less."]}, "run_times": {"this_property": ["r²SCAN relaxation in a fixed cell, 6 runs (20 atoms, 224 k-points): from 7 s (2 steps) to 21 s (5 steps) on 16 vCPUs, summing to 90 s.", "r²SCAN single point with band energies, 3 runs (20 atoms, 120 k-points): from 2 s (bands at 44 k-points) to 4 s (bands at 46 k-points) on 16 vCPUs, summing to 9 s.", "Together these used 26 vCPU-minutes."]}}